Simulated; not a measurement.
{"formula": "BiCoSe", "space_group": "P2_13", "property": "refractive index and optical absorption", "method": {"name": "r²SCAN by independent particles, moved to HSE06's gap, without excitons, local fields, phonons or spin–orbit coupling", "program": "dft", "known_error": "In our tests on 54 crystals with direct gaps over 1.2 eV, it missed the refractive index measured below the gap by 3% on average, while Abbe numbers were about a quarter too high, and absorption near the edge was often only half the measured."}, "notes": ["If p, d or f levels of Bi form a band edge, spin–orbit coupling mixes them, which can brighten a weak or forbidden transition, though not one that parity forbids.", "The onsets share the error of HSE06's gap. In our tests on eight compounds of Cr, Fe, Co or Ni without moments, HSE06's gap was always wider than the measured one, by 0.5 to 2.3 eV, about as much as it lay above plain r²SCAN's.", "Coordinates of k are in the reciprocal axes of the conventional cell.", "The remaining notes are on the crystal's structure and ground state.", "Without spin–orbit coupling, the gap in r²SCAN of a compound of Pb, Bi or Po can be far wider than the real one, as it is in PbTe and Bi₂Te₃.", "With spin–orbit coupling a gap in r²SCAN is usually too narrow, so it needn't be nearer the real one than the gap without.", "r²SCAN puts the magnetic metals Cr, Fe and Co too low in energy beside many of their compounds, so this crystal's energy above the hull may be too high."], "caution": "Some of these results are doubtful; see the notes after them.", "values": {"refractive_index_at_long_wavelengths": 5.05, "electronic_permittivity": 25.5, "refractive_index_at_589_nm": 4.86, "abbe_number": null, "onset_of_direct_absorption_at_1_per_μm_eV": 0.94, "onset_above_band_gap_eV": 0.11, "onset_of_direct_absorption_at_10_per_μm_eV": 1.17, "direct_absorption_at_589_nm_per_μm": 60, "efficiency_of_an_ideal_solar_cell_0.5_μm_thick_by_direct_absorption_percent": 25.4}, "structure": {"cell": {"a": 6.133}, "sites": [["Bi", "4a", 0.3658, 0.3658, 0.3658], ["Co", "4a", 0.0172, 0.0172, 0.0172], ["Se", "4a", 0.6257, 0.6257, 0.6257]], "relaxed_in": "r²SCAN", "starting_structure": "a calculated one from the Alexandria database"}, "ground_state": {"method": "r²SCAN", "program": "dft", "energy_above_hull_meV_per_atom": 115, "magnetic_order": "none"}, "notes_on_the_results": {"notes": ["Every transition is moved up by 0.39 eV, which makes the least direct gap 0.94 eV, as in HSE06. The band gap in HSE06 is 0.82 eV, and without phonons nothing is absorbed between the two.", "The transition across r²SCAN's least direct gap, at a point near k = (0.22, 0, 0), is weak: its Kane energy 2|p|²/m is 0.15 eV, as a mean over polarisations. The first transition at that point whose mean Kane energy is 1 eV or more lies 2.13 eV higher.", "Up to 8 eV, the mean ε₂, smoothed by 0.1 eV, has peaks of 31 at 1.7 eV and 7.2 at 6.9 eV.", "Light of 589 nm lies above the direct gap, so the index there is the real part of a complex one, which we haven't tested and which can change fast with the wavelength. The index doesn't rise from 656 nm to 486, where it is 5.54 and 4.19, so it has no Abbe number.", "Sunlight (AM1.5G) offers 53.1 mA/cm² above the band gap of 0.82 eV, of which a film 500 nm thick on a mirror, with no reflection at its front, absorbs 51.3 by direct transitions. With only the radiative loss of a perfect absorber with that gap, a film's efficiency would be 25.4%.", "Spin–orbit coupling, which is left out, narrows the least direct gap by 0.10 eV, and may move the onsets by as much.", "The remaining notes are on the crystal's structure and ground state.", "Learned potentials relaxed some other structures of this formula and put them higher, and DFT didn't calculate them, so one may still be lower."]}, "run_times": {"this_property": ["HSE06 single point with band energies (12 atoms, 54 k-points, bands at 5 k-points): 28 s on 16 vCPUs (AMD EPYC).", "HSE06 single point (12 atoms, 54 k-points): 21 s on 16 vCPUs (AMD EPYC).", "r²SCAN single point with independent-particle optics (12 atoms, 128 k-points, 162 bands, k·p interpolation between the k-points): 66 s on 4 vCPUs (Intel Xeon).", "r²SCAN single point with independent-particle optics (12 atoms, 128 k-points, 1 k-point for the optics, 38 empty bands): 32 s on 4 vCPUs (Intel Xeon).", "Together these used 20 vCPU-minutes."]}}